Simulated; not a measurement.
{"formula": "MnC2O4·2H2O", "space_group": "C2/c", "property": "surface energy and band edges", "of": {"face": "(0 0 1)", "termination": "2 O, with CH2 at 0.57 Å beneath it as cut"}, "method": {"name": "r²SCAN+U+rVV10 (U = 1.7 eV on Mn) on a slab, with HSE06 for the band edges that are marked so", "program": "dft", "known_error": "Magnets with a gap are untested, and on ten faces of other crystals ionisation energies were on average 0.8 eV too low in r²SCAN and 0.4 eV off in HSE06, and up to 1.7 and 1.1 too low. No slab in those tests had a U."}, "notes": ["The slab was started in the crystal's magnetic order, and no other was tried at the face.", "Layers, chains or molecules can stay where the learned potential left them, with forces under the limit, so the outer atoms' moves are unsure.", "The moments are sizes, for each element's outermost atoms, however deep those lie. Each is within a sphere whose radius is about 0.4 of its atom's shortest bond, so a change in that bond at the face changes the value by that alone.", "The cut breaks only hydrogen bonds, 12.8 H···O (1.78 to 1.81 Å) per nm², for the two new faces together.", "With a U, the d or f electrons at a face may have several states, and no other was sought.", "The slab is bare and stoichiometric. A learned potential (PET-OMat) chose its cut and starting positions, from which r²SCAN+U+rVV10 relaxed it, with its middle held. A reconstruction may have been missed.", "The remaining notes are on the crystal's structure and ground state.", "In our tests on oxides of divalent Mn or Ni, the gap in r²SCAN with a U was mostly too narrow, by up to 1.8 eV.", "r²SCAN+U+rVV10 can choose the wrong magnetic order, or give one to a crystal that really has none."], "structure": {"cell": {"a": 11.062, "b": 5.664, "c": 9.366, "beta": 124.23}, "sites": [["Mn", "4e", 0, 0.0549, 0.25], ["H", "8f", 0.1774, 0.1636, 0.1474], ["H", "8f", 0.2236, 0.3822, 0.6508], ["C", "8f", 0.0513, 0.444, 0.8503], ["O", "8f", 0.0884, 0.3589, 0.4245], ["O", "8f", 0.0892, 0.2464, 0.9229], ["O", "8f", 0.1929, 0.0577, 0.2388]], "relaxed_in": "r²SCAN+U+rVV10 (U = 1.7 eV on Mn)", "starting_structure": "a measured one from the Crystallography Open Database", "slab": {"atoms": 156, "thickness_A": 23.2, "surface_cell": {"a": 6.21, "b": 10.14, "gamma": 84.1}}}, "values": {"surface_energy_J_per_m2": 0.32, "ionisation_energy_eV": 6.92, "electron_affinity_eV": 4.36, "ionisation_energy_hse06_eV": 7.69, "electron_affinity_hse06_eV": 3.88, "gap_at_face_eV": 2.56, "tensile_surface_stress_averaged_over_directions_N_per_m": 0.6, "outer_atoms_move_out_from_slab_middle_A": {"O": 0.05}, "moment_within_spheres_of_topmost_atoms_μB": {"Mn": 4.21}, "their_moment_within_spheres_in_the_crystal_μB": {"Mn": 4.28}}, "ground_state": {"method": "r²SCAN+U+rVV10", "program": "dft", "energy_above_hull_meV_per_atom": 49, "magnetic_order": "antiferromagnetic"}, "notes_on_the_results": {"notes": ["Another cut of this face gives 0.32 J/m².", "The remaining notes are on the crystal's structure and ground state.", "Its volume ends 7% smaller than in the measured structure from which it began. The calculation leaves out thermal and zero-point expansion."]}, "run_times": {"this_property": ["The learned potential PET-OMat, first guess at the structure, which DFT may not use (52 atoms): 23 s on 4 vCPUs (AMD EPYC).", "The learned potential PET-OMat, screening and relaxations of candidate slabs, 6 runs: from 8 s (at most 96 atoms) to 13 min (at most 200 atoms, 8 faces) on 16 vCPUs, summing to 26 min.", "r²SCAN+U+rVV10 relaxation in a fixed cell, 12 runs (spin-polarised, cell with vacuum): from 79 s (104 atoms, 6 k-points, 13 steps) to 10 min (260 atoms, 4 k-points, 8 steps) on 16 vCPUs, summing to 36 min.", "r²SCAN+U+rVV10 single point, 23 runs (spin-polarised): from 10 s (52 atoms, 32 k-points) to 4.2 min (156 atoms, 8 k-points, cell with vacuum) on 16 vCPUs, summing to 33 min.", "r²SCAN+U+rVV10 single point with band energies, 7 runs (spin-polarised): from 14 s (52 atoms, 18 k-points, bands at 1 k-point) to 14 min (260 atoms, 4 k-points, bands at 14 k-points, cell with vacuum) on 16 vCPUs (Intel Xeon), summing to 39 min.", "HSE06 single point with band energies (52 atoms, 18 k-points, bands at 1 k-point, spin-polarised): 64 s on 16 vCPUs (AMD EPYC).", "HSE06 single point, 6 runs (4 k-points, spin-polarised, cell with vacuum): from 2.5 min (104 atoms) to 14 min (156 atoms) on 16 vCPUs, summing to 35 min.", "Together these used 45 vCPU-hours.", "These runs were for 6 cuts of its faces together."]}}